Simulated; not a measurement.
{"formula": "FeIr2", "space_group": "Cmcm", "property": "Bader charges", "method": {"name": "r²SCAN, with Bader's analysis of the density", "program": "our DFT code", "known_error": "In our tests on over 100 crystals, our DFT code's and VASP's mean charges of an element differed by 0.01 e in the median, and by about 0.3 e at most, in perchlorates, where our DFT code's match a calculation with all the electrons."}, "notes": ["Sites are numbered by element in the order of the structure's list, and are given only where an element's atoms differ by 0.05 e or more.", "A Bader charge is not an oxidation state: in a salt it's usually smaller, and in an alloy it also counts how the atoms share the space.", "Our own script averages the atoms' charges, and gives any maximum of the density on a bond between two like atoms of a non-metal or metalloid to those atoms.", "Electrons between the atoms, as in an electride, count as an atom's unless the density has a maximum there.", "The values leave out spin–orbit coupling.", "The remaining notes are on the crystal's structure and ground state.", "r²SCAN puts the magnetic metals Cr, Fe and Co too low in energy beside many of their compounds, so one that has been made can seem unstable, most of all where that element is among its competing phases.", "r²SCAN can give a metal moments that are too large, or that the real one lacks, and can choose the wrong order."], "caution": "The crystal's structure or ground state is in some doubt; see the notes after the results.", "structure": {"cell": {"a": 3.709, "b": 11.455, "c": 3.842}, "sites": [["Fe", "4c", 0, 0.0854, 0.25], ["Ir", "4c", 0, 0.4184, 0.25], ["Ir", "4c", 0, 0.7492, 0.25]], "relaxed_in": "r²SCAN", "starting_structure": "a calculated one from the Alexandria database"}, "values": {"mean_charges_e": {"Fe": 0.78, "Ir": -0.39}, "charges_of_unlike_sites_e": {"Ir1": -0.47, "Ir2": -0.31}, "mean_basin_volumes_Å3": {"Fe": 9.4, "Ir": 15.7}}, "ground_state": {"method": "r²SCAN", "program": "our DFT code", "energy_above_hull_meV_per_atom": 52, "magnetic_order": "antiferromagnetic"}, "notes_on_the_results": {"notes": ["The remaining notes are on the crystal's structure and ground state.", "In its magnetic order, a distortion shifts atoms by up to 0.01 Å, which is averaged out in the structure that is given."]}, "run_times": {"this_property": ["Our DFT code, r²SCAN single point with Bader charges (12 atoms, 600 k-points, spin-polarised): 47 s on 16 vCPUs (AMD EPYC)."]}}